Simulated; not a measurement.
{"title": "Selective deposition: the packing of a layer of OctPO₃H₂ [octylphosphonic acid] on amorphous SiO₂ with 4.1 OH per nm²", "series": [{"series": "Selective deposition: a layer of OctPO₃H₂ [octylphosphonic acid] on each surface", "what_changes": "the surface"}, {"series": "Selective deposition: a layer of each inhibitor on amorphous SiO₂ with 4.1 OH per nm²", "what_changes": "the inhibitor"}], "layer": "a layer of PC₈H₁₈O₃ from OctPO₃H₂, held by O–Si bonds, in place of some of the face's OH", "equation": "OctPO₃H₂ + OH* → PC₈H₁₈O₃* + H₂O", "notation": "A star marks what is bound to the surface.", "method": {"slab": "The slab was cut from a glass that the learned potential PET-MAD-S 1.6 quenched from the melt, and that r²SCAN+rVV10 relaxed to zero stress. Its lower part is held, and the cut bonds there are capped with H or OH. That potential chose which silanols to condense, and annealed the top, and r²SCAN+rVV10 then chose among several forms. For this record DFT relaxed all but the 34 held atoms of the slab's 101 (Si₂₉H₁₂O₆₀), in a periodic cell of 12.05 by 12.04 Å at 91° (1.45 nm²) that is 37.5 Å high.", "dft": "Plane-wave PAW DFT, with a cutoff of 540 eV (around which the plane waves fade out), the Γ point alone, Gaussian smearing of 0.01 eV and a dipole correction. Each gas is one molecule in a box, at the same cutoff. Structures were converged on r²SCAN+rVV10's own forces, nearly always to 0.04 eV/Å, and to 0.1 unless a doubt says otherwise, by our optimiser, in which a learned potential only chooses the next point. Each energy is then a single point with a search for lower electronic states, magnetic ones included. The values in HSE06-D3(BJ), optB88-vdW, rev-vdW-DF2 and ωB97M-V are such single points on r²SCAN+rVV10's structures, and not those methods' own minima or saddles.", "form": "Its form is the product of a first reaction on the clean face: condensation of its O–H with the face's O–H group. Our rule on r²SCAN+rVV10's rates picked it as the likeliest to last, of the forms that were calculated.", "search": "Molecules were added one at a time, from 477 starts in all, which the potential PET-MAD (PET-MAD-S 1.6, learned from r²SCAN without spin), with D3(BJ) added, relaxed and ranked. In that search each took the lowest site that was left, and the earlier ones kept theirs, though DFT may have preferred other sites at each coverage. The best were also annealed from 450 K with a second learned potential. At each listed coverage DFT took a few steps from the best few of each search, and relaxed the lowest. A lower packing may exist.", "lower_forms": "In r²SCAN+rVV10, the search for a precursor's reactions on this layer found the cell with 5 molecules 0.35 eV lower and the layer with a hole 0.35 eV lower. In r²SCAN+rVV10, the search for a molecule's loss from this layer found the cell with 6 molecules 0.27 eV lower. In r²SCAN+rVV10, a start from the packing of an inhibitor with other tails found the cell with 2 molecules 0.17 eV lower and the cell with 3 molecules 0.70 eV lower. DFT relaxed each such form, in which molecules or protons have moved, and perhaps some of the face's own atoms and bonds. The energies below are the lowest forms', but the structures, their other properties and the run times are the first search's.", "warnings": "The optimiser's points go through the program's interface for dynamics, which can warn of a trajectory's energy whenever the search jumps to an unrelated structure. A real change of electronic state at a given structure shows against its single point, and is then listed as a doubt."}, "known_errors": ["This method's transition states missed our check against measurements: r²SCAN+rVV10 put 18 of 19, mostly of small molecules on silicon and metals, lower against the gas than experiments do, and was off by 0.38 eV on average (76% of their mean size, or 3.7 decades in a rate at 250 °C), and rev-vdW-DF2 by 0.30 eV (59%). A second check judged r²SCAN+rVV10's mean errors by pass marks that we fixed beforehand. Its measurements are mostly of small molecules, and its desorptions mostly of weakly bound ones, near 200 K. The 55 free-energy barriers to desorption from metals were 22% off, mostly too high, which passes, but is no better than guessing one value for all (rev-vdW-DF2 was 30% off, mostly too low, and misses). Without Au and Ag r²SCAN+rVV10's error is 32%, which would miss. The 31 on bare oxides and graphite were 18% off, which passes (rev-vdW-DF2 was 29% off, and misses). The 20 prefactors of desorption were 1.5 decades off, mostly too high, which only just passes, but is no better than guessing one value for all. The 16 free-energy barriers to a first reaction on metals were 26% off, mostly too low, which misses (rev-vdW-DF2 was 26% off, mostly too low, and misses). The 14 free-energy barriers to a layer's decomposition on metals were 51% off, mostly too high, which misses, and is no better than guessing one value for all (rev-vdW-DF2 was 50% off, and misses). The worst was four times too high, in a perfect layer that left its fragments no free site, and 3 more layers gave no value. The 10 chances that a precursor reacts at a collision were 4.2 decades off, too high in 8, which misses, and is no better than guessing one value for all (rev-vdW-DF2 was 4.0 decades off, too high in 8, and misses). About half of those references are our estimates from the dose that saturates a face, whereas the calculation is for its best site. The 12 chances that H₂ or CH₄ reacts at a collision with a metal were 1.6 decades off, too high in 12, which passes (rev-vdW-DF2 was 1.0 decades off, too high in 10, and passes). The 43 full layers' densities were 27% off, which misses. On metals the outcome was right for 42 of 43 molecules that react on heating, and 18 of 27 that leave whole, which misses. Another 5 of its slowest cases hadn't ended. No rate was checked for a precursor of Mo, Ru or Hf, on a native oxide, or for any precursor on a layer.", "Of 30 random early layers that were searched again, twice as hard and from another seed, 28 (nine on conductors) were compared in r²SCAN+rVV10, as the other two had since been given another form. The full layer's count changed in 10 (36%), by one molecule in seven and by two in three, so its density is rough. At the same coverage the mean energy of adding moved by 0.05 eV on average (4% of its mean size), either way. The first molecule's moved by over 0.1 eV in five, and by 0.69 eV (32%) at most.", "This is one patch of 1.5 nm² of one glass, whose sites differ from each other and from other patches'. It has strained small rings, and hollows about 5 Å deep.", "Every molecule takes one form, that of the first on the clean face, and counts only if it lies about as close to the face as that. Later reactions, such as further bonds to the face or cross-links, are left out, as are the barriers to adding each molecule. The cell holds a whole number of molecules, so the density comes in steps of 0.69 per nm². A real layer has disorder and gaps that so small a cell can't show.", "Energies are electronic ones, extrapolated to no smearing, with no zero-point, thermal or entropy terms and no spin–orbit coupling. They hold for this slab and coverage, and the slab's size wasn't varied for this case.", "These are calculated steps on ideal slabs, and no forecast of whether or where a film grows, even where the methods agree. A rule that we built on such steps called 22 of 50 published cases of selective deposition rightly (44%), where always saying “no selectivity” gets 25.", "The SiO₂ slab isn't in its lowest form. The values here count from the slab as it was prepared, unless they say otherwise."], "coverages": {"about": "An energy of adding is the equation's, for each molecule that was added since the row before, and is negative where that is favourable. Heights are those of each molecule's top atom above the clean face's four highest heavy atoms. The hidden share and the widest opening (a circle's diameter) are of the molecules' van der Waals spheres, seen from straight above. The spacing is the mean distance to the nearest molecule's foot. Charges are Bader's, for each molecule's largest fragment. All but the energies are r²SCAN+rVV10's.", "in_order": [{"molecules": 0, "per_nm2": 0.0, "protons_on_the_face": {"O–H": 6}, "dipole_e_Å": -0.49, "levels_from_the_vacuum_eV": {"highest_filled": -8.16, "lowest_empty": -1.93}}, {"molecules": 1, "per_nm2": 0.7, "bonds_to_the_face": {"O–Si": {"for_each_molecule": 1.0, "mean_Å": 1.64}}, "hydrogen_bonds": {"the face's O–H to its O": {"for_each_molecule": 1.0, "mean_Å": 1.72}, "its O–H to the face's O": {"for_each_molecule": 1.0, "mean_Å": 1.87}}, "heights_Å": [3.4], "spacing_Å": 12.0, "hidden_share": 0.42, "widest_opening_Å": 6.7, "charge_e": -0.82, "protons_on_the_face": {"O–H": 5}, "dipole_e_Å": -0.29, "levels_from_the_vacuum_eV": {"highest_filled": -7.51, "lowest_empty": -1.64}}, {"molecules": 2, "per_nm2": 1.4, "bonds_to_the_face": {"O–Si": {"for_each_molecule": 1.0, "mean_Å": 1.63}}, "heights_Å": [3.7, 3.9], "spacing_Å": 4.6, "hidden_share": 0.72, "widest_opening_Å": 4.3, "charge_e": -0.83, "protons_on_the_face": {"O–H": 4}, "dipole_e_Å": -0.28, "levels_from_the_vacuum_eV": {"highest_filled": -7.31, "lowest_empty": -1.63}}, {"molecules": 3, "per_nm2": 2.1, "bonds_to_the_face": {"O–Si": {"for_each_molecule": 1.0, "mean_Å": 1.62}}, "hydrogen_bonds": {"the face's O–H to its O": {"for_each_molecule": 0.3, "mean_Å": 1.61}}, "heights_Å": [3.0, 4.5, 7.5], "spacing_Å": 4.4, "hidden_share": 0.94, "widest_opening_Å": 1.6, "charge_e": -0.82, "protons_on_the_face": {"O–H": 3}, "dipole_e_Å": -0.31, "levels_from_the_vacuum_eV": {"highest_filled": -7.11, "lowest_empty": -1.63}}, {"molecules": 4, "per_nm2": 2.8, "bonds_to_the_face": {"O–Si": {"for_each_molecule": 1.0, "mean_Å": 1.62}}, "hydrogen_bonds": {"the face's O–H to its O": {"mean_Å": 1.62}, "its O–H to the face's O": {"mean_Å": 2.02}}, "heights_Å": [7.1, 7.4, 7.4, 7.5], "spacing_Å": 4.5, "hidden_share": 0.98, "widest_opening_Å": 0.8, "charge_e": -0.83, "protons_on_the_face": {"O–H": 2}, "dipole_e_Å": -0.36, "levels_from_the_vacuum_eV": {"highest_filled": -7.01, "lowest_empty": -1.69}}, {"molecules": 5, "per_nm2": 3.4, "energy_of_adding": "In r²SCAN+rVV10 it's -0.40 eV between the first search's packings, and -0.75 between the lowest forms found. What lowered one of the two cells may lower the other too, so it probably lies between those.", "bonds_to_the_face": {"O–Si": {"for_each_molecule": 1.2, "mean_Å": 1.68}}, "hydrogen_bonds": {"the face's O–H to its O": {"mean_Å": 1.77}}, "heights_Å": [7.7, 8.3, 8.4, 10.1, 10.8], "spacing_Å": 2.8, "hidden_share": 0.99, "widest_opening_Å": 0.7, "charge_e": -0.85, "protons_on_the_face": {"O–H": 1}, "dipole_e_Å": 0.32, "levels_from_the_vacuum_eV": {"highest_filled": -6.85, "lowest_empty": -0.93}}, {"molecules": 6, "per_nm2": 4.1, "is": "the full layer", "bonds_to_the_face": {"O–Si": {"for_each_molecule": 1.2, "mean_Å": 1.67}}, "heights_Å": [7.7, 8.6, 10.0, 10.2, 10.3, 11.1], "spacing_Å": 3.1, "hidden_share": 1.0, "charge_e": -0.85, "dipole_e_Å": 0.19, "levels_from_the_vacuum_eV": {"highest_filled": -6.57, "lowest_empty": -1.07}}]}, "full_layer": {"criterion": "By our own criterion the layer is full once further molecules would each gain over 0.6 eV less than the first, on average. That is, roughly and within bounds of our own, how much more weakly a molecule could bind and still be taken up and stay at 200 °C.", "molecules": 6, "per_nm2": 4.1, "beyond": "The search saw no open site left of the sort that this form needs.", "count_by_each_method_among_the_listed_coverages": {"r²SCAN+rVV10": 3, "rev-vdW-DF2": 3, "optB88-vdW": 3, "HSE06-D3(BJ)": 3, "ωB97M-V": 6}}, "values": [{"quantity": "the energy of adding the first molecule", "eV": {"r²SCAN+rVV10": -1.18, "rev-vdW-DF2": -1.11, "optB88-vdW": -1.49, "HSE06-D3(BJ)": -1.34, "ωB97M-V": -1.28}, "agreement": "The slab's 5 methods with dispersion agree on the sign, and span 0.38 eV, or 32% of r²SCAN+rVV10's value."}, {"quantity": "the mean energy of adding a molecule, up to the full layer", "eV": {"r²SCAN+rVV10": -0.88, "rev-vdW-DF2": -0.78, "optB88-vdW": -1.14, "HSE06-D3(BJ)": -0.97, "ωB97M-V": -1.02}, "agreement": "The slab's 5 methods with dispersion agree on the sign, and span 0.36 eV, or 41% of r²SCAN+rVV10's value."}], "structure": {"about": "The full layer as r²SCAN+rVV10 relaxed it, in Å, without the hydrogens on carbon. The vacuum lies along +z.", "cell_in_the_plane": [[12.05, 0.0], [-0.18, 12.04]], "molecules": ["C 17.82 0.22 25.35; C 17.75 0.38 23.84; C 16.33 0.44 23.30; C 16.27 0.56 21.79; C 14.86 0.68 21.22; C 14.84 0.75 19.70; C 13.43 0.74 19.12; C 13.39 0.80 17.59; P 11.81 0.19 17.02; O 11.47 0.85 15.62; O 11.80 -1.28 17.02; O 10.67 0.78 17.97; H 10.24 1.60 17.67", "C 12.89 0.34 25.00; C 11.41 0.41 24.63; C 11.19 0.66 23.15; C 9.73 0.81 22.77; C 9.51 0.97 21.27; C 8.05 1.24 20.91; C 7.84 1.32 19.40; C 6.41 1.69 19.03; P 6.02 1.34 17.33; O 7.03 2.15 16.38; O 6.10 -0.13 17.12; O 4.60 1.90 16.99; H 4.66 2.89 16.82", "C 17.00 5.56 25.11; C 16.95 4.19 24.44; C 17.03 4.23 22.92; C 15.81 4.83 22.24; C 15.75 4.56 20.74; C 14.57 5.26 20.07; C 14.26 4.72 18.67; C 13.17 5.55 17.97; P 12.61 4.70 16.49; O 11.36 5.48 15.91; O 13.70 4.51 15.51; O 11.95 3.39 17.00; H 10.93 3.40 16.99", "C 12.34 5.82 26.16; C 13.17 4.86 25.31; C 12.38 4.18 24.19; C 11.82 5.15 23.15; C 11.16 4.43 21.98; C 10.59 5.38 20.93; C 10.00 4.62 19.75; C 9.53 5.54 18.61; P 8.67 4.55 17.38; O 8.43 5.29 16.04; O 9.45 3.29 17.12; O 7.29 4.38 18.07; H 6.44 4.38 17.48", "C 14.01 8.64 22.98; C 13.35 8.75 21.61; C 11.83 8.86 21.66; C 11.22 9.06 20.28; C 9.69 9.11 20.28; C 9.11 9.69 18.99; C 9.46 8.91 17.73; C 9.09 9.67 16.45; P 7.48 9.29 15.89; O 7.15 10.25 14.71; O 7.30 7.84 15.43; O 6.45 9.51 17.01; H 6.20 10.51 17.15", "C 7.37 8.73 23.74; C 6.68 7.99 22.61; C 5.93 8.91 21.66; C 5.23 8.16 20.53; C 4.60 9.10 19.51; C 3.93 8.44 18.30; C 4.69 7.23 17.73; C 4.24 6.89 16.31; P 4.99 5.41 15.63; O 6.31 5.72 14.92; O 5.15 4.40 16.75; O 4.06 4.86 14.50; H 3.13 4.67 14.82"], "atoms_of_the_face_that_they_are_bonded_to": "Si 5.88 11.17 14.21; Si 10.36 0.65 14.44; Si 7.94 6.37 14.85; Si 7.44 1.69 14.86; Si 11.07 6.66 14.80"}, "run_times": ["search for a layer's packing with the learned potential PET-MAD and D3(BJ), 7 runs (131 to 311 atoms): 2 to 1,393 s each on 32 vCPUs (AMD EPYC).", "r²SCAN+rVV10 relaxation, with the learned potential PET-MAD choosing the steps, 3 runs (101 to 241 atoms): 32 to 272 s each on 16 vCPUs (AMD EPYC, Intel Xeon).", "r²SCAN+rVV10 single point, with a search for lower electronic states, 9 runs (101 to 269 atoms): 65 to 300 s each on 16 vCPUs (AMD EPYC, Intel Xeon).", "anneals by molecular dynamics, and relaxations with a learned potential, and not DFT, 6 runs (129 to 269 atoms): 122 to 186 s each on one shared H100.", "r²SCAN+rVV10 start of a relaxation, with the learned potential PET-MAD choosing the steps, 30 runs (129 to 269 atoms): 48 to 332 s each on 16 vCPUs (AMD EPYC, Intel Xeon).", "r²SCAN+rVV10 relaxation of a molecule in the DFT code, with the learned potential PET-MAD choosing the steps (31 atoms): 51 s on 16 vCPUs (AMD EPYC).", "r²SCAN+rVV10 single point of a molecule in the DFT code, with a search for lower electronic states (31 atoms): 38 s on 16 vCPUs (AMD EPYC).", "r²SCAN+rVV10 relaxation of a molecule in the DFT code, with the learned potential PET-MAD choosing the steps (3 atoms): 44 s on 8 vCPUs (Intel Xeon).", "r²SCAN+rVV10 single point of a molecule in the DFT code, with a search for lower electronic states (3 atoms): 13 s on 8 vCPUs (AMD EPYC).", "search for a layer's weakest molecule with the learned potential PET-MAD and D3(BJ) (281 atoms): 353 s on 16 vCPUs (AMD EPYC).", "rev-vdW-DF2 single point, with a search for lower electronic states, 7 runs (101 to 269 atoms): 55 to 307 s each on 16 vCPUs (AMD EPYC, Intel Xeon).", "optB88-vdW single point, with a search for lower electronic states, 7 runs (101 to 269 atoms): 58 to 240 s each on 16 vCPUs (AMD EPYC, Intel Xeon).", "HSE06-D3(BJ) single point, with a search for lower electronic states (101 atoms): 14 s on one H200.", "ωB97M-V single point, with a search for lower electronic states (101 atoms): 30 s on one H200.", "HSE06-D3(BJ) single point, with a search for lower electronic states, 6 runs (129 to 269 atoms): 280 to 707 s each on 16 vCPUs (AMD EPYC, Intel Xeon).", "ωB97M-V single point, with a search for lower electronic states, 6 runs (129 to 269 atoms): 709 to 2,962 s each on 16 vCPUs (AMD EPYC, Intel Xeon).", "rev-vdW-DF2 single point of a molecule in the DFT code, with a search for lower electronic states (31 atoms): 36 s on 16 vCPUs (AMD EPYC).", "optB88-vdW single point of a molecule in the DFT code, with a search for lower electronic states (31 atoms): 35 s on 16 vCPUs (AMD EPYC).", "HSE06-D3(BJ) single point of a molecule in the DFT code, with a search for lower electronic states (31 atoms): 87 s on 16 vCPUs (AMD EPYC).", "ωB97M-V single point of a molecule in the DFT code, with a search for lower electronic states (31 atoms): 124 s on 16 vCPUs (AMD EPYC).", "rev-vdW-DF2 single point of a molecule in the DFT code, with a search for lower electronic states (3 atoms): 57 s on 8 vCPUs (Intel Xeon).", "optB88-vdW single point of a molecule in the DFT code, with a search for lower electronic states (3 atoms): 56 s on 8 vCPUs (Intel Xeon).", "HSE06-D3(BJ) single point of a molecule in the DFT code, with a search for lower electronic states (3 atoms): 51 s on 8 vCPUs (Intel Xeon).", "ωB97M-V single point of a molecule in the DFT code, with a search for lower electronic states (3 atoms): 124 s on 8 vCPUs (Intel Xeon)."]}